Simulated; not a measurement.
{"series": "Capture at the levels of Al_Si–Ge_Si in α-quartz SiO₂", "what_changes": "the charge", "about": "These values are gathered from the members' own records, and the series may have further members that aren't given here. A pair of members is compared in the methods that have both. The methods disagree on it if two put it in opposite orders, each by more than any stated margin, and it's otherwise too close to tell if one is within that margin. Signs are counted likewise. A percentage is null where the mean size is within the margin. Agreement between methods doesn't show that they're right.", "quantities": [{"quantity": "the level above the valence band, in eV", "methods_and_checks": ["DFT, in supercells of 120 to 224 sites, with the screened hybrid HSE06, r²SCAN with 1/ε∞ of exact exchange (DD-r²SCAN), the middle-range hybrid HISS and plain r²SCAN. Each has its own band edges and its own curves, along the line between the two charges' minima. A small v is a vacancy. HSE06's levels passed their lab check, missing 55 measured ones, mostly in Si, Ge and GaN, by 0.13 eV on average (10% of the gap), while HISS's and r²SCAN's failed it. HSE06's differences within a host missed by 0.14 eV, nearly their own mean size, its only three in oxides were about 0.4 eV too shallow, and no gate oxide or silicon nitride was checked."], "members": [{"member": "(+1/0)", "note": "Its own record has further notes. It's outside the gap in r²SCAN.", "HSE06": 0.05, "DD-r²SCAN": 1.69, "HISS": 0.57, "r²SCAN": -0.21}, {"member": "(0/-1)", "note": "Its own record has further notes.", "HSE06": 1.36, "DD-r²SCAN": 3.11, "HISS": 1.96, "r²SCAN": 0.83}], "agreement": {"margin": 0.03, "all methods": {"on_each_pair's_order": {"disagree": 0}}, "DD-r²SCAN against HSE06": {"on_each_member's_sign": {"agree": 2, "disagree": 0}, "on_each_pair's_order": {"disagree": 0}, "mean_difference": 1.69, "mean_absolute_difference_as_percent_of_the_mean_size": 240.4, "mean_absolute_difference_in_changes_between_members_as_percent_of_their_mean_size": 8.4}, "HISS against HSE06": {"on_each_member's_sign": {"agree": 2, "disagree": 0}, "on_each_pair's_order": {"disagree": 0}, "mean_difference": 0.56, "mean_absolute_difference_as_percent_of_the_mean_size": 79.4, "mean_absolute_difference_in_changes_between_members_as_percent_of_their_mean_size": 6.1}, "r²SCAN against HSE06": {"on_each_pair's_order": {"disagree": 0}, "mean_difference": -0.395, "mean_absolute_difference_as_percent_of_the_mean_size": 56.0, "mean_absolute_difference_in_changes_between_members_as_percent_of_their_mean_size": 20.6}}}, {"quantity": "the mean of the two charges' relaxation energies, in eV", "methods_and_checks": ["DFT, in supercells of 120 to 224 sites, with the screened hybrid HSE06, r²SCAN with 1/ε∞ of exact exchange (DD-r²SCAN), the middle-range hybrid HISS and plain r²SCAN. Each has its own band edges and its own curves, along the line between the two charges' minima. A small v is a vacancy. These missed their lab check: 20 in HSE06, mostly in GaN, were too large by 0.17 eV on average (53% of their mean), as an offset and not a factor, though changes within a host were good to 28%."], "members": [{"member": "(+1/0)", "note": "Its own record has further notes. HSE06's, HISS's and r²SCAN's rest on an extended curve.", "HSE06": 0.88, "DD-r²SCAN": 1.59, "HISS": 1.43, "r²SCAN": 0.38}, {"member": "(0/-1)", "note": "Its own record has further notes. r²SCAN's rests on an extended curve.", "HSE06": 1.06, "DD-r²SCAN": 1.6, "HISS": 1.48, "r²SCAN": 0.61}], "agreement": {"margin": 0.03, "all methods": {"on_each_member's_sign": {"agree": 2, "disagree": 0}, "on_each_pair's_order": {"agree": 0, "disagree": 0}}, "DD-r²SCAN against HSE06": {"on_each_member's_sign": {"agree": 2, "disagree": 0}, "on_each_pair's_order": {"agree": 0, "disagree": 0}, "mean_difference": 0.625, "mean_absolute_difference_as_percent_of_the_mean_size": 64.4, "mean_absolute_difference_in_changes_between_members_as_percent_of_their_mean_size": 94.4}, "HISS against HSE06": {"on_each_member's_sign": {"agree": 2, "disagree": 0}, "on_each_pair's_order": {"disagree": 0}, "mean_difference": 0.485, "mean_absolute_difference_as_percent_of_the_mean_size": 50.0, "mean_absolute_difference_in_changes_between_members_as_percent_of_their_mean_size": 72.2}, "r²SCAN against HSE06": {"on_each_member's_sign": {"agree": 2, "disagree": 0}, "on_each_pair's_order": {"disagree": 0}, "mean_difference": -0.475, "mean_absolute_difference_as_percent_of_the_mean_size": 49.0, "mean_absolute_difference_in_changes_between_members_as_percent_of_their_mean_size": 27.8}}}, {"quantity": "the classical barrier to capturing a hole, in eV, where the level is in the gap and the curves give one under 2.5", "methods_and_checks": ["DFT, in supercells of 120 to 224 sites, with the screened hybrid HSE06, r²SCAN with 1/ε∞ of exact exchange (DD-r²SCAN), the middle-range hybrid HISS and plain r²SCAN. Each has its own band edges and its own curves, along the line between the two charges' minima. A small v is a vacancy. These missed their lab check: half of 16 in HSE06 were 0.12 to 2.3 eV where the measured activation energy is under 0.09, so a high one doesn't show that the real capture is slow."], "members": [{"member": "(+1/0)", "note": "Its own record has further notes. HSE06's and DD-r²SCAN's rest on an extended curve.", "DD-r²SCAN": 0.02}, {"member": "(0/-1)", "note": "Its own record has further notes. HSE06's, DD-r²SCAN's and r²SCAN's rest on an extended curve.", "r²SCAN": 0.04}]}]}